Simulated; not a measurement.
{"formula": "AlWO4", "space_group": "Cmmm", "property": "surface energy and band edges", "of": {"face": "(1 1 1)", "termination": "2 O, with AlW at 0.73 Å beneath it as cut"}, "method": {"name": "r²SCAN+U (U = 3 eV on W) on a slab, with HSE06 for the band edges that are marked so", "program": "dft", "known_error": "Magnets with a gap are untested, and on ten faces of other crystals ionisation energies were on average 0.8 eV too low in r²SCAN and 0.4 eV off in HSE06, and up to 1.7 and 1.1 too low. No slab in those tests had a U."}, "notes": ["Those differ slightly, which adds to the error of any difference between the runs, and can by itself fail a check.", "The slab was started in the crystal's magnetic order, and no other was tried at the face.", "The moments are sizes, for each element's outermost atoms, however deep those lie. Each is within a sphere whose radius is about 0.4 of its atom's shortest bond, so a change in that bond at the face changes the value by that alone.", "The cut breaks 8.2 Al–O (1.93 Å) and 8.2 W–O (2.01 Å) bonds per nm², for the two new faces together.", "In the slab's middle, the orbitals that have a U started from the crystal's own filling. Near its faces they went on from a thinner slab's, which had started from that too. The free atoms were slightly shaken. The outer ions' other fillings weren't searched, and one may lie lower.", "The slab is bare and stoichiometric. A learned potential (PET-OMat) chose its cut and starting positions, from which r²SCAN+U relaxed it, with its middle held. A reconstruction may have been missed.", "The values leave out spin–orbit coupling.", "The remaining notes are on the crystal's structure and ground state.", "A measured crystal that otherwise matches it is reported with a distortion to a lower symmetry, which the calculated one lacks.", "The gap in r²SCAN+U may be too narrow, but a U on Mo or W can also open a gap in a crystal that is really a metal.", "The magnetic orders were compared without spin–orbit coupling, which is strong on W, and can change which is lowest.", "r²SCAN+U can choose the wrong magnetic order, or give one to a crystal that really has none.", "A U can give moments to a compound with one d electron that really has none, as it does the metal SrVO₃, and VO₂, whose ions really pair."], "caution": "Some of these results are doubtful; see the notes after them.", "values": {"surface_energy_J_per_m2": 1.46, "ionisation_energy_eV": 5.81, "electron_affinity_eV": 3.74, "ionisation_energy_hse06_eV": 5.42, "electron_affinity_hse06_eV": 3.66, "gap_at_face_eV": 2.07, "tensile_surface_stress_averaged_over_directions_N_per_m": 2.1, "outer_atoms_move_out_from_slab_middle_A": {"O": {"least": -0.11, "greatest": 0.08}}, "moment_within_spheres_of_topmost_atoms_μB": {"W": 0.34}, "their_moment_within_spheres_in_the_crystal_μB": {"W": 0.41}}, "structure": {"cell": {"a": 6.304, "b": 6.469, "c": 2.96}, "sites": [["Al", "2a", 0, 0, 0], ["W", "2c", 0.5, 0, 0.5], ["O", "4h", 0.1973, 0, 0.5], ["O", "4i", 0, 0.2906, 0]], "relaxed_in": "r²SCAN+U (U = 3 eV on W)", "starting_structure": "a calculated one from the Materials Project", "slab": {"atoms": 60, "thickness_A": 24.8, "surface_cell": {"a": 4.52, "b": 5.4, "gamma": 91.2}}}, "ground_state": {"method": "r²SCAN+U", "program": "dft", "energy_above_hull_meV_per_atom": 7, "magnetic_order": "antiferromagnetic"}, "notes_on_the_results": {"notes": ["In HSE06 the crystal and the slab may have their open shells in different states, so its band edges are less sure.", "The remaining notes are on the crystal's structure and ground state.", "The crystal lies 7 meV per atom above another structure of this formula, a measured one (COD 1544388) in space group C2/m.", "A U works against bonds between atoms of Mo or W, and favours moments in their place: in our tests with r²SCAN, it removed the pairs of MoO₂'s measured structure, and took the real La₂Mo₂O₇ from 9 to 67 meV per atom above the hull. Here such atoms have moments and lie near enough to bond, so those moments, the structure and any gap may be false, and the crystal may seem more stable than it is."]}, "run_times": {"this_property": ["The learned potential PET-OMat, first guess at the structure, which DFT may not use (12 atoms): 9 s on 4 vCPUs (AMD EPYC).", "The learned potential PET-OMat, screening and relaxations of candidate slabs, 3 runs (at most 96 atoms): from 66 s (1 face) to 5.8 min (13 faces) on 16 vCPUs (AMD EPYC), summing to 9.2 min.", "r²SCAN+U relaxation in a fixed cell, 10 runs (spin-polarised): from 12 s (12 atoms, 128 k-points, 6 steps) to 3.9 min (48 atoms, 9 k-points, cell with vacuum, 22 steps) on 16 vCPUs (AMD EPYC), summing to 13 min.", "r²SCAN+U single point, 5 runs (12 atoms, spin-polarised): from 8 s (128 k-points) to 9 s (100 k-points) on 4 vCPUs (AMD EPYC), summing to 44 s.", "r²SCAN+U single point, 9 runs (spin-polarised, cell with vacuum): from 16 s (36 atoms, 9 k-points) to 56 s (60 atoms, 20 k-points) on 16 vCPUs (AMD EPYC), summing to 5.7 min.", "r²SCAN+U single point with band energies, 3 runs (spin-polarised, cell with vacuum): from 1.9 min to 2.5 min (both of those: 72 atoms, 12 k-points, bands at 29 k-points) on 16 vCPUs (AMD EPYC), summing to 6.5 min.", "r²SCAN+U single point with band energies (12 atoms, 60 k-points, bands at 1 k-point, spin-polarised): 6 s on 4 vCPUs (AMD EPYC).", "HSE06 single point with band energies (12 atoms, 60 k-points, bands at 3 k-points, spin-polarised): 16 s on 16 vCPUs (AMD EPYC).", "PBEsol+U single point, 2 runs (12 atoms, 36 k-points, spin-polarised): 5 to 6 s each on 4 vCPUs (AMD EPYC).", "PBEsol+U search for the lowest filling of the orbitals (12 atoms, 36 k-points, spin-polarised, light settings): 16 s on 4 vCPUs (AMD EPYC).", "HSE06 single point with band energies (12 atoms, 60 k-points, bands at 3 k-points, spin-polarised): 56 s on 16 vCPUs (AMD EPYC).", "HSE06 single point, with its SCF unconverged (48 atoms, 6 k-points, spin-polarised, cell with vacuum): 3.3 min on 16 vCPUs (AMD EPYC).", "HSE06 single point, 3 runs (spin-polarised, cell with vacuum): from 11 min (36 atoms, 9 k-points) to 42 min (48 atoms, 6 k-points) on 16 vCPUs (AMD EPYC), summing to 78 min.", "Together these used 31 vCPU-hours.", "These runs were for 3 cuts of its faces together."]}}